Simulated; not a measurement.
{"property": "binding energies and charge levels of a defect pair", "host": "wurtzite AlN", "formula": "AlN", "space_group": "P6_3mc", "defect": "Ge on a site of Al next to an interstitial H", "symbol": "Ge_Al–H_i", "method": "The defects' values and the gaps are calculated by DFT, and not measured. The main ones are the hybrid HSE06's, with PBE0's and r²SCAN's beside them where those were obtained. The program is the DFT code, a plane-wave PAW code, at 420 eV, with one mean-value k-point in each supercell. In every functional the cell is held at r²SCAN's lattice, and the host's sites and the distances between them are r²SCAN's. At each charge r²SCAN relaxed many starts in the small cell (sites, bonds made or broken, spins and random moves), and the best of those in the main cell. HSE06 then relaxed the best few at the charges that might be stable, with further starts where a carrier might settle on one atom. PBE0, whose gap is wider, relaxed HSE06's lowest states again. Charged cells have Kumagai and Oba's correction (Phys. Rev. B 89, 195205), by our own code, with the static permittivity. Band edges are the perfect crystal's in the same functional, a hybrid's from a coarse mesh plus r²SCAN's change to a fine one, and they aren't shifted to the measured gap. As a check of the size, r²SCAN's lowest structures were relaxed again in the large cell. There is no spin–orbit coupling, dispersion term or vibrational energy. Each run's spin is collinear and fixed. Open shells with no net spin were tried only on dangling bonds in a covalent crystal, or where some moments had turned over by themselves. Holes on separate anions were mostly tried only with parallel spins, so their net spin is undecided.", "known_error": "Against 60 measured levels of pairs, most of them in Si and none a deep one in an oxide, this method's HSE06 missed by 0.09 eV on average and by at most 0.42, so close levels or spins may be in the wrong order, and 14 of the 60 came out metastable or at or beyond a band's edge. Against 18 measured binding energies HSE06 missed by 0.21 eV on average and by at most 0.74, nearly always binding too strongly. Other functionals' values weren't checked against measurements. Levels in wide-gap oxides and nitrides are probably less sure, since they move with the share of exact exchange. The large cell moved about 95% of r²SCAN's levels and bindings by 0.09 eV or less, though it tends to move a layered host's further. Searching 61 defects again, with three times the random moves, found a lower state in HSE06 for 5 of them, by 0.2 to 0.5 eV, and at 7 of 183 stable charges.", "definitions": "The two parts are nearest neighbours of their kinds of site, and an interstitial lies beside its partner or on an atom beside it. A binding energy is the separate parts' energy less the pair's, so it's positive where they attract. At a fixed charge the parts share it in the cheapest way that their counted states allow, which may leave a hole (h⁺) or an electron (e⁻) to the crystal. At a given Fermi level each has its own stable charge, and electrons come and go at that level. A neutral defect is the lowest of its neutral state and its charged ones with their carriers given to the crystal, at the band's edge or self-trapped. Each charge has the lowest sites, shape and spin that were found for it, so a level may join states on unlike sites. Levels are thermodynamic. Stable charges, structures and unlabelled values are HSE06's. A level at or just beyond an edge is of a localised state, and may lie inside the real gap, above all where HSE06's is too narrow. Another functional's values are for the same charges, from its own valence band, and may lie outside its own gap. They're left out where no such state was obtained in it, or its lowest isn't counted. A state isn't counted if a carrier has over 30% of its weight spread on the far half of the atoms, so shallow, hydrogen-like levels are missing, and such a donor or acceptor shows as charged across the gap. Nor is one in which the host breaks down at an extreme charge, by joining its anions with more holes than the parts bring or by further atoms leaving their sites, though most that have a milder charge's shape do count, as do most pairs with v_O at +2. Such states weren't searched in full. A state's energy is its cell's less the perfect cell's, with its electrons exchanged at the valence band's top and no reservoir for its atoms. Its nearest atoms are in Å from its middle. An atom's moment is the spin in its share of the cell, which can be a neighbour's dangling bond's. A small v is a vacancy.", "notes_with_values_in_HSE06_unless_they_name_another_method": [], "band_gap_eV": {"HSE06": 5.6, "PBE0": 6.32, "r2SCAN": 4.88}, "binding_energies": {"at_fixed_charge": [{"reaction": "Ge_Al(+1) + H_i(+1) → Ge_Al–H_i(+2)", "binding_eV": {"HSE06": -0.51, "PBE0": -0.51, "r2SCAN": -0.51, "r2SCAN_in_the_large_cell": -0.51}}, {"reaction": "Ge_Al(+1) + H_i(-1) → Ge_Al–H_i(0)", "binding_eV": {"HSE06": 0.57, "PBE0": 0.56, "r2SCAN": 0.58, "r2SCAN_in_the_large_cell": 0.58}}, {"reaction": "Ge_Al(-1) + H_i(-1) → Ge_Al–H_i(-2)", "binding_eV": {"HSE06": -0.11, "PBE0": -0.11, "r2SCAN": -0.11, "r2SCAN_in_the_large_cell": -0.11}}], "by_fermi_level_in_HSE06": [{"fermi_level": "the valence band's top", "reaction": "Ge_Al(+1) + H_i(+1) → Ge_Al–H_i(+2)", "binding_eV": {"HSE06": -0.51}}, {"fermi_level": "mid-gap", "reaction": "Ge_Al(+1) + H_i(+1) + 2 e⁻ → Ge_Al–H_i(0)", "binding_eV": {"HSE06": -0.3}}, {"fermi_level": "the conduction band's bottom", "reaction": "Ge_Al(-1) + H_i(-1) → Ge_Al–H_i(-2)", "binding_eV": {"HSE06": -0.11}}], "between_neutral_defects_in_HSE06": {"binding_eV": {"HSE06": 3.41}, "with_their_carriers_in_the_crystal": []}}, "stable_charges_in_HSE06": [2, 0, -2], "charge_transition_levels": [{"transition": "(+2/0)", "above_valence_band_eV": {"HSE06": 2.7, "PBE0": 3.08, "r2SCAN": 2.07, "r2SCAN_in_the_large_cell": 2.07}, "below_conduction_band_in_HSE06_eV": 2.9}, {"transition": "(0/-2)", "above_valence_band_eV": {"HSE06": 5.11, "PBE0": 5.49, "r2SCAN": 4.51, "r2SCAN_in_the_large_cell": 4.5}, "below_conduction_band_in_HSE06_eV": 0.49}], "levels_of_metastable_charges_between": [{"transition": "(+2/+1)", "above_valence_band_eV": {"HSE06": 3.59, "r2SCAN": 2.86}, "below_conduction_band_in_HSE06_eV": 2.01}, {"transition": "(+1/0)", "above_valence_band_eV": {"HSE06": 1.8, "r2SCAN": 1.27}, "below_conduction_band_in_HSE06_eV": 3.8}, {"transition": "(0/-1)", "above_valence_band_eV": {"HSE06": 5.54, "r2SCAN": 4.85}, "below_conduction_band_in_HSE06_eV": 0.06}, {"transition": "(-1/-2)", "above_valence_band_eV": {"HSE06": 4.67, "r2SCAN": 4.16}, "below_conduction_band_in_HSE06_eV": 0.93}], "parts_alone": {"Ge_Al": {"stable_charges_in_HSE06": [1, -1], "charge_transition_levels": [{"transition": "(+1/-1)", "above_valence_band_eV": {"HSE06": 4.77, "PBE0": 5.15, "r2SCAN": 4.16, "r2SCAN_in_the_large_cell": 4.16}, "below_conduction_band_in_HSE06_eV": 0.83}], "levels_of_metastable_charges_between": [{"transition": "(+1/0)", "above_valence_band_eV": {"HSE06": 5.24, "PBE0": 5.63, "r2SCAN": 4.56, "r2SCAN_in_the_large_cell": 4.56}, "below_conduction_band_in_HSE06_eV": 0.36}, {"transition": "(0/-1)", "above_valence_band_eV": {"HSE06": 4.3, "PBE0": 4.67, "r2SCAN": 3.76, "r2SCAN_in_the_large_cell": 3.75}, "below_conduction_band_in_HSE06_eV": 1.3}]}, "H_i": {"stable_charges_in_HSE06": [1, -1], "charge_transition_levels": [{"transition": "(+1/-1)", "above_valence_band_eV": {"HSE06": 3.23, "PBE0": 3.61, "r2SCAN": 2.62, "r2SCAN_in_the_large_cell": 2.62}, "below_conduction_band_in_HSE06_eV": 2.37}], "levels_of_metastable_charges_between": [{"transition": "(+1/0)", "above_valence_band_eV": {"HSE06": 4.07, "r2SCAN": 3.36}, "below_conduction_band_in_HSE06_eV": 1.53}, {"transition": "(0/-1)", "above_valence_band_eV": {"HSE06": 2.39, "r2SCAN": 1.87}, "below_conduction_band_in_HSE06_eV": 3.2}]}}, "states": [{"method": "HSE06", "charge": 2, "stable_for_fermi_levels_eV": [0.0, 2.7], "net_spin_μB": 0, "structure": "One H lies between the sites, with 1 N at 1.01 Å. One Ge lies on a 4-fold site of Al, with 4 N at 1.85 to 1.88 Å and 1 H at 2.33 Å. Those two atoms are 2.33 Å apart. Of the host's other atoms, these have drawn together: Al–Al from 3.07 to 2.57 Å, N–Al from 3.08 to 2.06 Å and Al–Al from 3.07 to 2.57 Å. Of the host's other atoms, these have drawn apart: Al–N from 1.90 to 3.00 Å.", "energy_eV": {"HSE06": -3774.288}, "of_which_Kumagai_Oba_correction_eV": 0.922, "nearest_atoms": ["H 0.78 0.48 -0.72", "Ge -0.78 -0.48 0.72", "N 0.80 0.44 0.29", "N -2.26 0.44 0.06", "N -0.74 -0.45 2.57", "N -0.73 -2.21 0.06", "Al 0.83 0.45 -2.71", "Al 0.82 2.33 0.73", "Al 2.44 -0.49 0.71", "N 0.82 2.27 -2.50", "N -0.75 -0.46 -2.50", "N 2.40 -0.46 -2.50"], "next_state_found": {"method": "HSE06", "higher_by_eV": {"HSE06": 0.08}, "net_spin_μB": 0, "structure": "One Ge lies on a 4-fold site of Al, with 4 N at 1.86 to 1.89 Å. One H lies between the sites, with 1 N at 1.03 Å. Those two atoms are 2.76 Å apart."}}, {"method": "HSE06", "charge": 1, "stable_for_fermi_levels_eV": null, "net_spin_μB": 1, "structure": "One H lies between the sites, with 3 Al at 1.93 to 1.99 Å and 5 N at 2.10 to 2.29 Å. One Ge lies on a 4-fold site of Al, with 4 N at 1.87 Å. Those two atoms are 2.52 Å apart. Its largest moments, in μB, are 0.54 on H.", "energy_eV": {"HSE06": -3770.696}, "of_which_Kumagai_Oba_correction_eV": 0.275}, {"method": "HSE06", "charge": 0, "stable_for_fermi_levels_eV": [2.7, 5.11], "net_spin_μB": 0, "structure": "One Ge lies on a 4-fold site of Al, with 1 H at 1.72 Å and 4 N at 1.89 to 1.98 Å. One H lies between the sites, with 1 Ge at 1.72 Å and 2 Al at 1.80 Å. Those two atoms are 1.72 Å apart.", "energy_eV": {"HSE06": -3768.897}, "of_which_Kumagai_Oba_correction_eV": 0, "nearest_atoms": ["Ge 0.70 -0.41 -0.29", "H -0.70 0.41 0.29", "Al -0.73 2.10 -0.30", "Al -2.19 -0.42 -0.30", "N 0.92 1.34 -1.00", "N -0.69 -1.47 -1.00", "N 0.88 -0.51 1.61", "N 2.33 -1.35 -0.90", "N -2.29 -0.50 1.61", "N -0.71 2.23 1.62", "N -2.33 1.34 -0.99", "Al -2.26 1.31 2.17", "Al -0.73 -1.39 2.18", "Al 0.84 1.33 2.19"], "next_state_found": {"method": "HSE06", "higher_by_eV": {"HSE06": 0.07}, "net_spin_μB": 0, "structure": "One H lies between the sites, with 3 Al at 1.76 to 1.77 Å. One Ge lies on a 4-fold site of Al, with 4 N at 1.87 to 1.88 Å. Those two atoms are 2.60 Å apart."}}, {"method": "HSE06", "charge": -1, "stable_for_fermi_levels_eV": null, "net_spin_μB": 1, "structure": "One Ge lies on a 4-fold site of Al, with 1 H at 1.66 Å and 4 N at 2.01 to 2.30 Å. One H lies between the sites, with 1 Ge at 1.66 Å and 2 Al at 1.84 to 1.85 Å. Those two atoms are 1.66 Å apart. Its largest moments, in μB, are 0.30 on Ge, 0.17 on N, 0.15 on N, 0.11 on N and 0.10 on N.", "energy_eV": {"HSE06": -3763.355}, "of_which_Kumagai_Oba_correction_eV": 0.119}, {"method": "HSE06", "charge": -2, "stable_for_fermi_levels_eV": [5.11, 5.6], "net_spin_μB": 0, "structure": "One Ge lies on a 4-fold site of Al, with 1 H at 1.71 Å and 4 N at 2.03 to 2.63 Å. One H lies between the sites, with 1 Ge at 1.71 Å, 2 Al at 1.88 to 1.89 Å and 1 N at 2.26 Å. Those two atoms are 1.71 Å apart. Of the host's other atoms, these have drawn together: N–Al from 3.08 to 2.00 Å.", "energy_eV": {"HSE06": -3758.681}, "of_which_Kumagai_Oba_correction_eV": 0.617, "nearest_atoms": ["Ge -0.69 0.40 -0.31", "H 0.69 -0.40 0.31", "Al 2.24 0.39 -0.39", "Al 0.78 -2.15 -0.40", "N 0.84 1.41 -1.16", "N -0.79 -1.44 -1.17", "N 0.80 -2.30 1.52", "N 2.39 0.46 1.53", "N -2.57 1.48 -1.23", "N 2.39 -1.38 -1.07", "Al 0.85 1.33 2.20", "Al -0.73 -1.41 2.20", "N -0.71 0.41 2.32", "Al 2.34 -1.35 2.07"], "next_state_found": {"method": "HSE06", "higher_by_eV": {"HSE06": 0.17}, "net_spin_μB": 0, "structure": "One Ge lies on a 4-fold site of Al, with 3 N at 2.01 to 2.02 Å. One H lies between the sites, with 3 Al at 1.74 to 1.75 Å. Those two atoms are 2.72 Å apart. Of the host's other atoms, these have drawn together: N–Al from 3.08 to 1.97 Å."}}, {"method": "HSE06", "charge": -3, "stable_for_fermi_levels_eV": null, "net_spin_μB": 1, "structure": "One Ge lies 0.37 Å from a 4-fold site of Al, with 4 N at 2.05 to 2.61 Å and 1 H at 2.56 Å. One H lies between the sites, with 3 Al at 1.74 to 1.77 Å. Those two atoms are 2.56 Å apart. Of the host's other atoms, these have drawn together: N–Al from 3.08 to 1.98 Å. Its largest moments, in μB, are 0.40 on Ge and 0.13 on N.", "energy_eV": {"HSE06": -3752.242}, "of_which_Kumagai_Oba_correction_eV": 1.421}], "search": {"charges_tried": [-4, -3, -2, -1, 0, 1, 2, 3, 4], "r2SCAN_relaxations_in_the_small_cell": 492, "r2SCAN_relaxations_in_the_main_cell": 58, "HSE06_relaxations": 17}, "host_crystal": {"lattice": "relaxed in r²SCAN", "primitive_cell_Å": ["3.1066 0.0000 0.0000", "-1.5533 2.6904 0.0000", "0.0000 0.0000 4.9785"], "atoms_Å": ["Al 0.0000 1.7936 0.0010", "Al 1.5533 0.8968 2.4902", "N 0.0000 1.7936 1.9008", "N 1.5533 0.8968 4.3900"], "static_permittivity_in_r2SCAN_xx_yy_zz": [7.7, 7.7, 9.1], "supercells": {"small": {"atoms": 72, "nearest_image_Å": 9.6}, "main": {"atoms": 160, "nearest_image_Å": 12.4, "matrix": [[-4, 0, 0], [1, -2, 2], [2, 5, 0]], "k_point": [0.188, 0.145, 0.25]}, "large": {"atoms": 320, "nearest_image_Å": 15.9}}}, "run_times": ["search of many r²SCAN relaxations, four at a time, in the small cell, 13 runs (72 to 73 atoms): 432 to 855 s each on 16 vCPUs (AMD EPYC, Intel Xeon).", "r²SCAN relaxation, in the main cell, 59 runs: 26 to 166 s each on 8 vCPUs (AMD EPYC, Intel Xeon).", "HSE06 band edges, in the primitive cell (4 atoms): 8 s on 32 vCPUs (AMD EPYC).", "r²SCAN band edges, in the primitive cell, 2 runs (4 atoms): 6 to 10 s each on 32 vCPUs (AMD EPYC).", "HSE06 relaxation, in the main cell, 18 runs: 5 to 12 s each on one H100.", "r²SCAN relaxation, in the large cell: 29 s on 32 vCPUs (AMD EPYC).", "r²SCAN relaxation, in the large cell, 3 runs: 4 to 5 s each on one H100.", "PBE0 relaxation, in the main cell, 4 runs: 4 to 5 s each on one H100.", "PBE0 band edges, in the primitive cell (4 atoms): 9 s on 32 vCPUs (AMD EPYC)."]}